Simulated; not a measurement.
{"formula": "Ho2Te5", "space_group": "Cmcm", "property": "one free layer's structure and bands, and the energy to peel it off the crystal", "method": {"name": "r²SCAN+rVV10", "program": "our DFT code", "known_error": "In our tests its exfoliation energies lay within the wide scatter of measurements for three crystals and 35% under the one measurement for a fourth, and of gapless layers only graphene has been compared, whose work function it put 0.3 eV too low."}, "notes": ["The layer's values leave out spin–orbit coupling.", "The shortest contact between the crystal's layers is Te–Te.", "The layer was relaxed with about 14 Å of vacuum between its images, keeping its symmetry, and wasn't tested for distortions or unstable vibrations. Its cell is converged to about 0.3% by its stress, with any steps made between relaxations in fixed cells.", "The space group and the ground state are the bulk crystal's, as are the sizes of the errors in the later notes, though their warnings about the method hold for the layer too.", "The remaining notes are on the crystal's structure and ground state.", "Ho is calculated as trivalent, with its 4f electrons held in the core, so their moment and levels are left out. Its PAW file is pslibrary's, regenerated with an added f projector that was set by agreement with VASP.", "The ground state's values with spin–orbit coupling are our DFT code's without it, plus the changes that VASP finds in r²SCAN, since our DFT code can't add it with our PAW files that hold 4f electrons in the core."], "structure": {"free_layer": {"layer_group_in_its_standard_setting": "p4/nmm", "cell": {"a": 4.34, "b": 4.34, "gamma": 90.0}, "columns": ["element", "x", "y", "height_Å"], "atoms": [["Ho", 0.0, 0.0, -6.517], ["Ho", 0.5, 0.5, -2.469], ["Ho", 0.0, 0.0, 2.469], ["Ho", 0.5, 0.5, 6.517], ["Te", 0.0, 0.5, -8.947], ["Te", 0.5, 0.0, -8.947], ["Te", 0.5, 0.5, -5.574], ["Te", 0.0, 0.0, -3.317], ["Te", 0.0, 0.5, 0.0], ["Te", 0.5, 0.0, 0.0], ["Te", 0.5, 0.5, 3.317], ["Te", 0.0, 0.0, 5.574], ["Te", 0.0, 0.5, 8.947], ["Te", 0.5, 0.0, 8.947]], "relaxed_in": "r²SCAN+rVV10"}, "bulk_crystal": {"cell": {"a": 4.349, "b": 43.189, "c": 4.331}, "sites": [["Ho", "4c", 0, 0.0991, 0.25], ["Ho", "4c", 0, 0.3072, 0.25], ["Te", "4c", 0, 0.1732, 0.25], ["Te", "4c", 0, 0.379, 0.25], ["Te", "4c", 0, 0.543, 0.25], ["Te", "4c", 0, 0.7502, 0.25], ["Te", "4c", 0, 0.9571, 0.25]], "relaxed_in": "r²SCAN+rVV10", "starting_structure": "a calculated one from the Materials Project"}}, "values": {"exfoliation_energy_meV_per_Å2": 23.5, "exfoliation_energy_meV_per_atom": 32, "layer_band_gap_eV": 0.0, "layer_states_at_fermi_level_per_eV_per_atom": 0.15, "layer_work_function_eV": 4.88, "layer_magnetic_order_without_4f_moments": "none", "layer_thickness_between_outermost_nuclei_Å": 17.89, "layer_strain_when_freed_percent": {"least": -0.2, "greatest": 0.2}, "layer_spacing_in_the_crystal_Å": 21.59, "shortest_contact_between_layers_Å": 4.29}, "ground_state": {"method": "r²SCAN+rVV10", "program": "our DFT code", "energy_above_hull_meV_per_atom": 15, "magnetic_order_without_4f_moments": "none"}, "run_times": {"this_property": ["Our DFT code, r²SCAN+rVV10 single point, 7 runs (14 atoms): from 11 s (169 k-points, cell with vacuum) to 77 s (676 k-points) on 16 vCPUs (AMD EPYC), summing to 4.4 min.", "Our DFT code, r²SCAN+rVV10 relaxation in a fixed cell (14 atoms, 169 k-points, cell with vacuum, 5 steps): 20 s on 16 vCPUs (AMD EPYC).", "Our DFT code, r²SCAN+rVV10 single point with band energies (14 atoms, 169 k-points, bands at 75 k-points, cell with vacuum): 25 s on 16 vCPUs (AMD EPYC).", "Together these used 82 vCPU-minutes."]}}